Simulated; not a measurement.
{"formula": "W5B21", "space_group": "P6_3/m", "property": "relaxed structure and ground state", "method": {"name": "LAK", "program": "VASP 6.6.1", "in_general": "The crystal is relaxed with density functional theory in VASP, a plane-wave PAW code, using LAK, a meta-GGA functional, with spin. DFT starts from a learned potential's guess (PET-MAD or PET-OMat) where that lies near the starting structure, and from the starting structure too where the guess goes far. A few collinear magnetic orders are tried wherever a moment survives, and the relaxation keeps the starting symmetry unless such an order lowers it. All this is at 0 K, for perfectly ordered crystals, without zero-point energy, spin–orbit coupling, a Hubbard U or long-range dispersion forces. VASP gives the energies, forces and stresses, and our own optimiser moves the atoms and the cell, with the stress corrected for the finite cutoff.", "caveats": ["The compound usually called WB₄ is really about WB₄.₂, with triangles of B in place of a third of the W on one site, at random. This is an ordered model of it. Stoichiometric WB₄, made under high pressure, is calculated apart."]}, "structure": {"cell": {"a": 8.987, "c": 6.398}, "sites": [["W", "2a", 0, 0, 0.25], ["W", "2c", "1/3", "2/3", 0.25], ["W", "6h", -0.0008, 0.3361, 0.25], ["B", "6h", 0.5487, 0.3373, 0.25], ["B", "12i", 0.1107, 0.2225, 0.0014], ["B", "12i", 0.1109, 0.5541, -0.0059], ["B", "12i", 0.2198, 0.4438, -0.0051]], "relaxed_in": "LAK", "starting_structure": "a guess, made by ordering the partly filled sites of the structure that Lech et al. measured in 2015", "before_relaxation": {"space_group": "P6_3/m", "cell": {"a": 9.008, "c": 6.336}, "sites": [["W", "2a", 0, 0, 0.25], ["W", "2c", "1/3", "2/3", 0.25], ["W", "6h", 0, 0.3333, 0.25], ["B", "6h", 0.5479, 0.3333, 0.25], ["B", "12i", 0.1106, 0.2211, 0], ["B", "12i", 0.1122, 0.5561, 0], ["B", "12i", 0.2228, 0.4455, 0]]}}, "values": {"volume_Å3_per_atom": 8.61, "density_g_per_cm3": 8.51, "formation_energy_eV_per_atom": -0.214, "band_gap_eV": 0.0, "magnetic_order": "none"}, "notes_on_the_results": {"notes": ["Relaxed W₅B₂₁: space group P6_3/m, 52 atoms in the primitive cell, 8.61 Å³ per atom, 8.51 g/cm³", "Neighbours: W1 and W2 have 12 B at 2.35 to 2.38 Å and 3 W at 2.99 to 3.02 Å. W3 has 14 B at 2.32 to 2.65 Å and 2 W at 2.99 and 3.02 Å. B1 has 6 B (2 at 1.82, 2 at 1.85 and 2 at 1.87 Å) and 2 W at 2.57 and 2.65 Å. B2 has 3 B (1 at 1.72 and 2 at 1.73 Å) and 4 W at 2.35 to 2.38 Å. B3 and B4 have 4 B at 1.71 to 1.85 Å and 3 W at 2.32 to 2.38 Å.", "Formation energy: −0.214 eV per atom, from bcc W (space group Im-3m) and α-rhombohedral B (space group R-3m).", "Magnetism: no moments survive from a start with parallel spins.", "Band gap (LAK): none, so it is a metal. The density of states at the Fermi level, averaged over about 0.1 eV, is 0.11 per eV per atom."]}, "run_times": {"this_calculation": ["The learned potential PET-MAD, first guess at the structure, which DFT may not use (52 atoms): 17 s on 4 vCPUs (Intel Xeon).", "VASP, LAK single point (52 atoms, 12 k-points, spin-polarised, light settings): 81 min on 4 vCPUs (AMD EPYC).", "VASP, LAK single point (52 atoms, 175 k-points): 8.8 min on 16 vCPUs (AMD EPYC).", "The learned potential PET-OMat, finite-difference Hessian to precondition DFT's relaxation, 2 runs (52 atoms): 11 to 13 s each on 4 vCPUs (AMD EPYC).", "VASP, LAK relaxation (52 atoms, 80 k-points, 5 steps): 15 min on 16 vCPUs (AMD EPYC).", "VASP, LAK relaxation (52 atoms, 175 k-points, 3 steps): 12 min on 32 vCPUs (Intel Xeon).", "VASP, LAK single point with band energies (52 atoms, 150 k-points, bands at 54 k-points): 47 min on 16 vCPUs (AMD EPYC).", "Together these used 31 vCPU-hours."]}}